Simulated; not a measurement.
{"formula": "MnGaMoO6", "space_group": "P4_2nm", "property": "phonon spectrum", "method": {"name": "harmonic phonons by finite displacements in r²SCAN+U", "program": "The DFT code for the forces and phonopy 4.13 for the interpolation, with our own scripts for the force constants and sums", "known_error": "In our tests of r²SCAN on magnetic insulators, mostly with a U, the highest optical frequency at Γ, without any longitudinal shift, was typically 1% from the measured one and at worst 35% (17 crystals), and the entropy, which lacks the spins' part, up to 22% too low (4)."}, "notes": ["The force constants are from frozen waves at 6 distinct wavevectors, on a superlattice that is at least 9 Å across.", "The LO–TO splitting is from Born charges and ε∞ found by perturbation theory with PBEsol+U, on the crystal as relaxed in PBEsol+U, with a U of 3.9 eV on Mn and 4.38 eV on Mo, so the longitudinal modes and the highest frequency are less sure than the rest.", "On a superlattice under 10 Å across the displacements may be off by 5% or more, since it has few of the long waves on which they rest.", "The sums over the modes are given whether or not the crystal survives to each temperature, and leave out anharmonicity, thermal expansion and the spins' part.", "An instability between the calculated wavevectors could be missed, as could a weak one to a uniform strain.", "The Debye temperature is that of a Debye spectrum with the same mean frequency, and can lie far from the usual one, which rests on the sound waves.", "The dispersion's lines are in the reciprocal axes of the conventional cell, and run from Γ up to the wave that doubles the primitive cell. A point with * is interpolated, which is least sure for the lowest branches, and can make a real mode imaginary. At ζ = 0 the longitudinal modes have their shift for that direction. On a superlattice under 10 Å across, a low mode with * can be off by half or more, as one was in our test of HfVGe.", "The remaining notes are on the crystal's structure and ground state.", "The gap in r²SCAN+U may be too narrow, but a U on Mo or W can also open a gap in a crystal that is really a metal.", "r²SCAN+U can choose the wrong magnetic order, or give one to a crystal that really has none."], "caution": "The crystal's structure or ground state is in some doubt; see the notes after the results.", "values": {"has_imaginary_modes": false, "highest_frequency_cm-1": 797, "optical_frequencies_at_gamma_cm-1": [116, 116, 154, 162, 162, 179, 229, 229, 230, 261, 261, 276, 285, 298, 298, 302, 315, 315, 322, 347, 347, 364, 364, 367, 378, 397, 436, 447, 462, 462, 471, 471, 514, 514, 520, 520, 526, 534, 562, 562, 573, 577, 622, 626, 626, 628, 636, 699, 713, 767, 796], "frequencies_at_zone_boundary_cm-1": {"Z": [78, 78, 83, 83, 162, 162, 177, 177, 183, 183, 212, 212, 241, 241, 256, 256, 303, 303, 323, 323, 329, 329, 337, 337, 368, 368, 378, 378, 424, 424, 457, 457, 485, 485, 508, 508, 519, 519, 524, 524, 560, 560, 577, 577, 624, 624, 625, 625, 648, 648, 714, 714, 785, 785], "M": [101, 101, 123, 123, 143, 143, 183, 183, 212, 212, 235, 235, 278, 278, 295, 295, 304, 304, 305, 305, 308, 308, 333, 333, 359, 359, 370, 370, 413, 413, 458, 458, 474, 474, 486, 486, 507, 507, 511, 511, 543, 543, 544, 544, 578, 578, 636, 636, 678, 678, 731, 731, 784, 784], "A": [103, 103, 121, 121, 172, 172, 193, 205, 237, 240, 241, 241, 251, 251, 263, 263, 274, 274, 291, 298, 304, 308, 327, 338, 374, 374, 375, 382, 429, 429, 461, 461, 477, 477, 479, 480, 494, 511, 511, 523, 544, 546, 548, 548, 572, 572, 635, 635, 667, 682, 730, 736, 770, 797], "X": [135, 135, 162, 162, 174, 174, 186, 186, 192, 192, 212, 212, 249, 249, 269, 269, 281, 281, 321, 321, 329, 329, 347, 347, 351, 351, 378, 378, 416, 416, 436, 436, 477, 477, 505, 505, 521, 521, 530, 530, 553, 553, 578, 578, 598, 598, 654, 654, 682, 682, 714, 714, 779, 779], "R": [137, 137, 166, 166, 174, 174, 180, 180, 192, 192, 226, 226, 255, 255, 265, 265, 286, 286, 308, 308, 316, 316, 334, 334, 357, 357, 387, 387, 417, 417, 435, 435, 478, 478, 514, 514, 518, 518, 528, 528, 550, 550, 574, 574, 612, 612, 651, 651, 665, 665, 734, 734, 768, 768]}, "dispersion_cm-1": {"(ζ, 0, 0)": {"ζ = 0": [0, 0, 0, 116, 121, 154, 162, 163, 179, 229, 230, 238, 261, 276, 285, 297, 298, 302, 302, 315, 322, 328, 347, 353, 364, 367, 378, 397, 405, 436, 447, 462, 462, 471, 471, 514, 517, 520, 526, 534, 541, 562, 573, 577, 613, 622, 626, 628, 636, 699, 713, 714, 767, 796], "ζ = 1/4*": [81, 107, 130, 130, 138, 162, 171, 174, 186, 215, 217, 231, 252, 254, 273, 289, 294, 301, 303, 315, 335, 339, 342, 349, 361, 363, 373, 379, 413, 426, 440, 448, 470, 475, 489, 513, 514, 521, 528, 532, 554, 557, 560, 579, 604, 618, 623, 654, 664, 695, 698, 734, 760, 793], "ζ = 1/2": [135, 135, 162, 162, 174, 174, 186, 186, 192, 192, 212, 212, 249, 249, 269, 269, 281, 281, 321, 321, 329, 329, 347, 347, 351, 351, 378, 378, 416, 416, 436, 436, 477, 477, 505, 505, 521, 521, 530, 530, 553, 553, 578, 578, 598, 598, 654, 654, 682, 682, 714, 714, 779, 779]}, "(ζ, ζ, 0)": {"ζ = 0": [0, 0, 0, 116, 121, 154, 162, 163, 179, 229, 230, 238, 261, 276, 285, 297, 298, 302, 302, 315, 322, 328, 347, 353, 364, 367, 378, 397, 405, 436, 447, 462, 462, 471, 471, 514, 517, 520, 526, 534, 541, 562, 573, 577, 613, 622, 626, 628, 636, 699, 713, 714, 767, 796], "ζ = 1/4*": [87, 106, 119, 155, 166, 172, 174, 188, 198, 210, 225, 231, 235, 248, 270, 289, 292, 299, 305, 316, 327, 333, 345, 348, 351, 357, 383, 393, 407, 418, 425, 464, 465, 479, 482, 511, 514, 515, 526, 535, 543, 552, 566, 571, 590, 594, 630, 650, 670, 694, 698, 744, 764, 796], "ζ = 1/2": [101, 101, 123, 123, 143, 143, 183, 183, 212, 212, 235, 235, 278, 278, 295, 295, 304, 304, 305, 305, 308, 308, 333, 333, 359, 359, 370, 370, 413, 413, 458, 458, 474, 474, 486, 486, 507, 507, 511, 511, 543, 543, 544, 544, 578, 578, 636, 636, 678, 678, 731, 731, 784, 784]}, "(0, 0, ζ)": {"ζ = 0": [0, 0, 0, 116, 116, 154, 162, 162, 179, 229, 229, 230, 261, 261, 276, 285, 298, 298, 306, 315, 315, 322, 347, 347, 364, 364, 377, 378, 397, 436, 462, 462, 471, 471, 514, 514, 520, 520, 522, 526, 562, 562, 571, 577, 621, 626, 626, 628, 636, 643, 706, 713, 770, 796], "ζ = 1/4*": [43, 43, 83, 106, 106, 162, 169, 169, 195, 210, 222, 222, 241, 259, 259, 283, 297, 300, 300, 319, 319, 342, 342, 353, 359, 366, 366, 383, 410, 433, 459, 459, 477, 477, 512, 512, 519, 519, 522, 525, 561, 561, 574, 578, 622, 626, 626, 628, 639, 648, 707, 716, 775, 793], "ζ = 1/2": [78, 78, 83, 83, 162, 162, 177, 177, 183, 183, 212, 212, 241, 241, 256, 256, 303, 303, 323, 323, 329, 329, 337, 337, 368, 368, 378, 378, 424, 424, 457, 457, 485, 485, 508, 508, 519, 519, 524, 524, 560, 560, 577, 577, 624, 624, 625, 625, 648, 648, 714, 714, 785, 785]}}, "density_of_states": {"bin_width_cm-1": 40, "percent_of_modes": [0, 0, 3, 5, 8, 7, 5, 10, 8, 5, 5, 5, 8, 9, 5, 4, 4, 3, 2, 4]}, "mean_frequency_cm-1": 406, "mean_frequency_by_element_cm-1": {"Mn": 334, "Ga": 225, "Mo": 251, "O": 474}, "debye_temperature_of_the_mean_frequency_K": 779, "widest_gap_cm-1": 9, "branch_groups": [{"branches": 52, "range_cm-1": [0, 747], "kinetic_energy_percent": {"O": 66, "Ga": 12, "Mn": 11, "Mo": 12}}, {"branches": 2, "range_cm-1": [756, 797], "kinetic_energy_percent": {"O": 97}}], "zero_point_energy_meV_per_atom": 75.5, "vibrational_free_energy_meV_per_atom": {"50 K": 75, "100 K": 75, "200 K": 69, "298 K": 56, "600 K": -16, "1000 K": -166}, "vibrational_entropy_J_per_K_mol_atoms": {"50 K": 0.4, "100 K": 2.6, "200 K": 9.0, "298 K": 15.3, "600 K": 29.8, "1000 K": 41.8}, "isochoric_heat_capacity_J_per_K_mol_atoms": {"50 K": 1.3, "100 K": 5.5, "200 K": 13.4, "298 K": 18.0, "600 K": 22.8, "1000 K": 24.1}, "isochoric_specific_heat_at_298_K_J_per_g_K": 0.511, "mean_on_site_force_constant_N_per_m": {"Mn": 421, "Ga": 249, "Mo": 464, "O": 238}, "rms_displacement_along_one_axis_at_298_K_Å": {"Mn": 0.051, "Ga": 0.06, "Mo": 0.052, "O": 0.067}, "rms_displacement_along_one_axis_at_0_K_Å": {"Mn": 0.034, "Ga": 0.036, "Mo": 0.03, "O": 0.051}, "rms_displacement_by_axis_at_298_K_Å": {"Mn": {"c": 0.049, "perpendicular to c": 0.052}, "Ga": {"c": 0.054, "perpendicular to c": 0.063}, "Mo": {"c": 0.048, "perpendicular to c": 0.054}, "O": {"c": 0.061, "perpendicular to c": 0.07}}}, "structure": {"cell": {"a": 4.508, "c": 8.978}, "sites": [["Mn", "2a", 0, 0, 0], ["Ga", "2a", 0, 0, 0.334], ["Mo", "2a", 0, 0, 0.6672], ["O", "4c", 0.1918, 0.1918, 0.8383], ["O", "4c", 0.1959, 0.1959, 0.1632], ["O", "4c", 0.2002, 0.2002, 0.4995]], "relaxed_in": "r²SCAN+U (U = 1.7 eV on Mn and 2.7 eV on Mo)", "starting_structure": "a calculated one from the Alexandria database"}, "ground_state": {"method": "r²SCAN+U", "program": "dft", "energy_above_hull_meV_per_atom": 39, "magnetic_order": "ferromagnetic"}, "notes_on_the_results": {"notes": ["The optical frequencies at Γ are without the shift of the longitudinal modes, which takes none above the highest.", "The zone's boundary is listed only where a wave doubles the cell. The softest mode there has 39% of its kinetic energy on Mo, 28% on Ga, 18% on O and 15% on Mn, and moves the atoms mostly perpendicular to c.", "The forces are those of its calculated ferromagnetic order at 0 K.", "The remaining notes are on the crystal's structure and ground state.", "The gap depends on the magnetic order: on the k-points of the final runs in r²SCAN+U, an order with opposed spins at +1.6 meV per Mn or Mo atom has a gap about 0.5 eV wider than the given order's."]}, "run_times": {"this_property": ["r²SCAN+U single point, 74 runs (spin-polarised): from 45 s (18 atoms, 512 k-points) to 9.0 min (36 atoms, 256 k-points) on 16 vCPUs, summing to 4.3 h.", "PBEsol+U single point, 6 runs (18 atoms, spin-polarised): from 6 s (36 k-points, light settings) to 45 s (256 k-points) on 4 vCPUs (AMD EPYC), summing to 95 s.", "PBEsol+U search for the lowest filling of the orbitals, 2 runs (18 atoms, 18 k-points, spin-polarised, light settings): 6 to 30 s each on 4 vCPUs (AMD EPYC).", "PBEsol+U relaxation (18 atoms, 100 k-points, spin-polarised, 5 steps): 24 s on 16 vCPUs (Intel Xeon).", "PBEsol+U single point with band energies (18 atoms, 192 k-points, bands at 74 k-points, spin-polarised): 11 s on 16 vCPUs (AMD EPYC).", "PBEsol+U single point with band energies (18 atoms, 192 k-points, bands at 18 k-points, spin-polarised): 17 s on 4 vCPUs (AMD EPYC).", "PBEsol+U DFPT permittivity and Born charges with their ground state (18 atoms, 128 k-points, further k-points of its own for the field's response, spin-polarised): 78 s on 16 vCPUs (Intel Xeon).", "phonopy, phonon spectrum and thermal properties from given force constants (18 atoms): 4 s on 4 vCPUs (AMD EPYC).", "phonopy, phonon density of states from given force constants (18 atoms): 3 s on 4 vCPUs (AMD EPYC).", "phonopy, phonon dispersion from given force constants (18 atoms): 2 s on 4 vCPUs (AMD EPYC).", "Together these used 69 vCPU-hours."]}}